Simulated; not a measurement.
{"formula": "YPt3Zn2", "space_group": "P6/mmm", "property": "orbital make-up of the electronic states", "method": {"name": "r²SCAN, with Löwdin's projections of the states", "program": "our DFT code", "known_error": "In our tests on 61 crystals, our DFT code and VASP agreed within 0.05 eV on a centre and 1 point on a share nine times in ten, but another choice of orbitals often changes a share by 10 to 60% of itself, and typically moves a centre by 0.1 eV, or by 0.3 for an early metal's d and 0.7 for a metal's p."}, "notes": ["Our DFT code projects the states on free atoms' orbitals, made orthogonal by Löwdin's method, and our own script averages over energy, so counts and shares are approximate.", "A shell's centre is the mean energy of the middle 80% of its filled states, over all its element's atoms, and its marks are the means around their 10% and 90% points. Its count includes its share of the bonds, so a formally empty shell has one too.", "In our tests against measurement (in arXiv:1505.05245 and arXiv:2007.11150), r²SCAN put the d states of Zn and Cd 1.6 to 3.2 eV too high.", "Energies are from the Fermi level, and states are counted down to −12 eV, or −17 for Y 4d and Zn 3d. A shell may have gaps between its marks, so its centre is a mean and needn't be a level. Weight in a distant band can pull a mark far out, and the centre too.", "Densities of states are of both spins, and are converged to about 5%, except beside narrow peaks and in dips. Those at the Fermi level are averaged over about 0.1 eV, so beside a steep edge they take in its tail.", "The d shell of Y is wide enough to take in part of the neighbours' states, so its weight in the filled states and at the Fermi level can be too high.", "These states are calculated without spin–orbit coupling, which would split Pt 5d."], "caution": "Some of these results are doubtful; see the notes after them.", "values": {"filled_shells": {"Y 4d": {"electrons_per_atom": 2.0, "centre_eV": -3.01, "lower_mark_eV": -6.7, "upper_mark_eV": -0.4}, "Pt 5d": {"electrons_per_atom": 9.2, "centre_eV": -3.54, "lower_mark_eV": -6.0, "upper_mark_eV": -1.7}, "Zn 3d": {"electrons_per_atom": 10.0, "centre_eV": -7.53, "lower_mark_eV": -7.9, "upper_mark_eV": -6.3}}, "states_at_the_fermi_level_per_eV_per_atom": 0.43, "mean_states_per_eV_per_atom_in_ranges_from_the_fermi_level": {"−1.5 to 0 eV": 0.4, "−0.3 to 0 eV": 0.32, "0 to 0.3 eV": 0.41, "0 to 1.5 eV": 0.48}, "shares_at_the_fermi_level_percent": {"Y 4d": 29, "Pt 5d": 27, "Zn 3d": 1, "the rest": 43}, "states_at_the_fermi_level_per_eV_per_atom_of_its_element": {"Y 4d": 0.76, "Pt 5d": 0.23, "Zn 3d": 0.018}}, "structure": {"cell": {"a": 5.49, "c": 3.979}, "sites": [["Y", "1a", 0, 0, 0], ["Pt", "3g", 0.5, 0, 0.5], ["Zn", "2c", "1/3", "2/3", 0]], "relaxed_in": "r²SCAN", "starting_structure": "a calculated one from the Open Quantum Materials Database"}, "ground_state": {"method": "r²SCAN", "program": "our DFT code", "energy_above_hull_meV_per_atom": 54, "magnetic_order": "none"}, "notes_on_the_results": {"notes": ["Within 1.5 eV of the Fermi level the density of states, per eV and atom and averaged over about 0.1 eV, is highest (1.16) at the upper end of that range. Within 1.5 eV of the Fermi level it is lowest (0.26) at −0.25 eV.", "The rest of the states lies in shells that aren't named, such as most elements' outer s, or in no orbital, as between the atoms. At the Fermi level it is so large that the named shells are a poor description. Most metals' empty p shells aren't projected on, so their neighbours' counts and shares take in part of that weight.", "The remaining notes are on the crystal's structure and ground state.", "Another structure of this formula, one built by analogy with a form of YPt₃Al₂, in space group P6_3/mmc, lies 39 meV per atom below the crystal."]}, "run_times": {"this_property": ["Our DFT code, r²SCAN single point with density of states (6 atoms, 576 k-points, 3,332-point k-mesh for the density of states): 23 s on 4 vCPUs (AMD EPYC)."]}}